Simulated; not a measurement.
{"formula": "Cu2HgSiS4", "space_group": "Pmn2_1", "property": "point defect", "of": {"defect": "Cu vacancy"}, "method": {"name": "HSE06 supercell at one k-point, with the atoms held where r²SCAN left them after a search in PBEsol, and corrected for its size", "program": "VASP 6.6.1, with our DFT code for the band gap and the permittivities, and pydefect 0.10.1 for the correction", "known_error": "This sort of defect wasn't checked systematically, but donors' levels deeper than 0.1 eV were 0.3 eV from measured ones on average, and anion vacancies' 0.5 eV."}, "notes": ["Charges from +1 to −1 were calculated, in a supercell of 64 atoms whose images lie 11.8 Å apart. There, at one mean-value k-point, away from Γ, VASP relaxed six defect structures with PBEsol, and then, with r²SCAN, the best at each charge that the defect held. A relaxation stops, often at its first step in the second functional, once it is predicted to gain under 4 meV more in the first or 8 meV in the second, and that gain is counted. One that runs out of steps may have up to 50 meV left. The size correction (after Kumagai and Oba) uses a static permittivity of 10.2 to 15.0 by axis.", "A shallow level's depth isn't the hybrid's own, since the model takes its mass and permittivity from the study in r²SCAN.", "The remaining notes are on the crystal's structure and ground state.", "r²SCAN puts Cu's and Ag's filled d levels too high, so such a compound's gap is typically 0.6 to 1.1 eV too narrow, and can close."], "caution": "Some of these results are doubtful; see the notes after them.", "values": {"host_band_gap_eV": 1.64, "stable_charges": [0, -1], "transition_levels": [{"charges": "0/-1", "above_valence_band_eV": 0.07, "below_conduction_band_eV": 1.57, "kind": "shallow acceptor"}]}, "structure": {"cell": {"a": 7.609, "b": 6.447, "c": 6.266}, "sites": [["Cu", "4b", 0.2489, 0.1734, 0], ["Hg", "2a", 0, 0.3478, 0.4948], ["Si", "2a", 0, 0.6813, 0.0055], ["S", "2a", 0, 0.3576, 0.0893], ["S", "2a", 0, 0.7116, 0.6647], ["S", "4b", 0.2228, 0.8407, 0.1362]], "relaxed_in": "r²SCAN", "starting_structure": "a calculated one from the Materials Project"}, "ground_state": {"method": "r²SCAN", "program": "our DFT code", "energy_above_hull_meV_per_atom": 0, "magnetic_order": "none"}, "notes_on_the_results": {"notes": ["VASP then ran HSE06 on two of the defect's structures and on the perfect cell, with the atoms held. Those are the states that were stable in r²SCAN or might become so, and the hybrid hasn't tested any other charge. The valence-band top is the perfect cell's highest level, moved by r²SCAN's step from its k-point to the true top, and the gap of 1.6 eV is HSE06's by our DFT code. These values leave out spin–orbit coupling, which hardly changes the ground state's gap.", "As the Fermi level rises through the gap, the defect's charge goes from 0 to −1. (0/−1) is shallow: no deeper state of its hole was found, and a hydrogen-like model with a calculated band mass of 0.73 free-electron masses binds it by roughly 0.065 eV. No positive state was found to be stable in the gap.", "Counting from the valence-band top, the study from r²SCAN's energies, in the same gap, has (0/−1) shallow, about 0.065 eV from the valence-band top by a hydrogen-like model.", "At a charge of −1, its 4 nearest S (at first 2.30 Å away) move about 0.05 Å inwards.", "In HSE06 some of the charge is in a band at a charge of 0, so that state is left out.", "These further numbers aren't settled. A state at a charge of 0 isn't counted, since some of the charge is in a band. If it is counted, then by HSE06's own states, at 0 and −1, (0/−1) lies 0.09 eV above the valence-band top. The energy of so spread a hole depends on the cell. At its one k-point, the perfect crystal's highest filled level lies 0.14 eV below the valence-band top, and the hole gains up to 0.11 eV by exchange with itself."]}, "run_times": {"this_property": ["Our DFT code, r²SCAN single point (16 atoms, 36 k-points): 13 s on 4 vCPUs (AMD EPYC).", "Our DFT code, HSE06 single point with band energies (16 atoms, 54 k-points, bands at 2 k-points): 2.4 min on 16 vCPUs (AMD EPYC).", "Our DFT code, r²SCAN single point with band energies (16 atoms, 64 k-points, bands at 4 k-points): 13 s on 4 vCPUs (AMD EPYC).", "Our DFT code, r²SCAN DFPT Γ-point phonons, permittivity and Born charges with their ground state (16 atoms, 120 k-points, 504-point k-mesh for the density and further k-points of its own for the field's response): 3.1 min on 16 vCPUs (AMD EPYC).", "pydefect, finite-size charge corrections, 6 runs: 2 s each on 4 vCPUs, summing to 12 s.", "Its runs, timed or not, include those on the perfect crystal, and the semilocal search for the defect's structures."]}}